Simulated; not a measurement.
{"property": "core-level binding energies and their shifts (XPS)", "surface": "hydroxylated α-Al₂O₃(0001), with 15.3 bridging OH per nm²", "species": "What this step leaves on the surface.", "step": "First ligand exchange, on hydroxylated α-Al₂O₃(0001), with 15.3 bridging OH per nm²: Hf(OMe)₄ monomer binds at O–H and loses OMe as MeOH", "equation": "O–H* + Hf(OMe)₄ → O–Hf(OMe)₃* + MeOH", "notation": "A star marks what is bound to the surface. OMe is methoxo. Hf(OMe)₄ arrives as a monomer. Such compounds can form dimers or chains, and the energies leave out what it takes to part those.", "molecules": ["Hf(OMe)₄, tetramethoxohafnium", "MeOH, methanol"], "structure_from": "r²SCAN+rVV10 in our DFT code relaxed it, after a search with a learned potential. In that functional the step's energy is -1.65 eV, where a negative one is downhill. That doesn't show that the step occurs, and the product may have lower forms.", "series": ["Core levels after a step on several surfaces: Hf(OMe)₄ monomer binds at X–H and loses OMe as MeOH, changing the surface", "Core levels after a step on hydroxylated α-Al₂O₃(0001), with 15.3 bridging OH per nm²: M(OMe)₄ binds at O–H and loses OMe as MeOH, changing the central atom M", "Core levels after a step on hydroxylated α-Al₂O₃(0001), with 15.3 bridging OH per nm²: HfL₄ binds at O–H and loses L as HL, changing the ligand L"], "slab": "The slab was cut from the bulk crystal, with 4 Al–O₃–Al layers, of which the lowest is held. Each outer Al was replaced by three H. Its back is bare and relaxed. Here its cell has 49 Al, 87 O, 29 H, Hf and 3 C in all, on 1.37 nm², which makes 0.73 of the added species per nm².", "definition": "A binding energy is the energy that takes one electron out of that atom's core shell, with the other electrons relaxed and the nuclei held, as in the main line of an X-ray photoelectron spectrum (XPS). It counts from the clean face's vacuum level, with the substrate's own lines held where they are on the clean face, as spectra are aligned in practice. A measured spectrum counts from the sample's Fermi level, and so lies several eV lower, so it's the distances between the lines here, the substrate's included, that compare with one. A shift is this line less the other, so that a positive one is a higher binding energy. Its initial-state part is the change in the depth of the shell's Kohn–Sham level without a hole, and its final-state part is the rest, which is negative where the hole is better screened. Satellites, multiplets and vibrations are left out.", "method": "Plane-wave PAW DFT in VASP 6.6.1, in r²SCAN, HSE06 and PBEsol, all on that one structure, with a cutoff of 450 eV, real-space projectors, Gaussian smearing of 0.05 eV, the Γ point, and the Coulomb kernel cut off across the vacuum. The PAW files are Al_GW, O, H, Hf_sv_GW and C. Each energy is the difference of two self-consistent total energies, with and without the hole (ΔSCF). The hole is spherical and has no spin, and the rest of the core is frozen. The runs have no spin. The electron leaves the slab. Our own classical correction turns the thin slab, with a hole in every cell, into a thick solid with one hole. It treats the hole as a charge in a layered dielectric (after Komsa and Pasquarello, Phys. Rev. Lett. 110, 095505, 2013), whose permittivity is the slab's own answer to a field in r²SCAN. With a hole the bands' fillings are held, with few or no empty bands, so VASP's warnings of too few bands and of their order are expected. The energy is minimised until a step gains under 3 meV, or for at most 16 steps (twice, if those still gain over 30), in PBEsol from the ground state's orbitals, and then in each other functional from the last one's. That aims at the state which grows out of the ground state, though where the hole pulls an empty level down, electrons can drift into it. Charges are Bader's, from critic2, and count the hole's own. They're only a rough guide to a shift, since a hole makes its atom's basin swell, and the border between two atoms of one element moves easily. So a species' gain of Bader electrons overstates what the hole draws from the slab, most of all where its atom is bonded to the surface. A bond here is a distance within about 0.4 Å of the sum of two covalent radii.", "scale": "The calculation gives only differences, so each functional is made to match one measured line of each element, which no shift depends on: Hf 4f7/2 at 14.2 eV from the Fermi level in hafnium (as given by the X-Ray Data Booklet), with HSE06 made to match r²SCAN on HfCl4 gas instead; O 1s at 539.9 eV in H2O gas (as given by Ozaki et al., 2016); C 1s at 290.84 eV in CH4 gas (as given by Wang and Chong, 2025); Al 2p3/2 at 72.7 eV from the Fermi level in aluminium (as given by Preobrajenski et al., 2021), with HSE06 made to match r²SCAN on AlCl3 gas instead. ", "known_errors": "Our lab check was on OH, water and small molecules on oxides, half of them on TiO₂. r²SCAN missed 14 measured shifts between two lines of one element in one sample by 0.30 eV on average, or 11% of their mean size (HSE06 by 0.31 eV and PBEsol by 0.29 eV), and by 1.1 at most, and had the right sign in 14 of the 14 of 0.2 eV or more. It missed 4 distances between lines of unlike elements by 0.34 eV on average, or 0.16% (HSE06 by 0.26 eV and PBEsol by 0.53 eV), and by 0.5 at most. That met our own marks. It had no case like this one, with such a species on this sort of substrate, so these values' errors may be larger. A transition metal's own line in a compound is less sure: r²SCAN missed 6 measured shifts of Ti, Cr, Fe and Co between gases by 0.45 eV on average, or 18% (HSE06 by 0.30 eV). The scale of Hf and Al is set in a metallic crystal, and carries over to other materials less well. On such scales r²SCAN's binding energies of gases were off from measurements by -0.1 to +0.1 eV for Sn, -1.2 to -0.3 eV for Ti, -1.1 to -0.3 eV for Cr, +0.3 to +0.4 eV for Fe and +0.2 to +0.9 eV for Co (at most 0.3%), and no other element was tested. A distance between such a line and another element's has that error too, and shifts between like compounds should be surer. On the molecules by which we chose the PAW files, r²SCAN's shifts differed on average from those of all-electron PySCF, whose whole core relaxes, by 0.04 eV for Hf (2%; 3 molecules; 0.25 eV in the final-state part alone), 0.03 eV for O (2%; 8 molecules; 0.05 eV in the final-state part alone), 0.05 eV for C (1%; 10 molecules; 0.03 eV in the final-state part alone) and 0.15 eV for Al (6%; 6 molecules; 0.09 eV in the final-state part alone). In tests on a few insulators and semiconductors, a line moved by 0.03 eV on average and 0.16 at most with the holes twice as far apart, at the same coverage (21 holes, in PBEsol); by 0.03 eV on average and 0.10 at most with a thicker slab (9 holes, in PBEsol); by 0.01 eV on average and 0.08 at most with a finer k-mesh (15 holes, in PBEsol); by 0.03 eV on average and 0.13 at most with a cutoff of 600 eV and exact projectors (9 holes, in r²SCAN). Between our thin slabs of one compound, the distance of the substrate's own lines from each other varies by up to about 0.4 eV (0.7 in SrTiO₃). No shift of a surface species from a free molecule was checked against measurements, and such a one also has the error of the face's vacuum level. The lines are for this coverage, and include the field of the species in the other cells. In three PBEsol tests outside metals, a quarter of the coverage moved a line by 0.14 to 0.37 eV, or 14 to 27% of the species' change to the vacuum level. A line also depends on its structure: bonds 0.02 Å shorter moved one molecule's Hf 4f by 0.22 eV.", "substrate": {"about": "Its own lines are of a hole on one atom near the clean slab's middle, which is only 4 Å under its outermost atoms, moved by their initial-state shifts to the mean of that element's atoms there.", "binding_energy_eV": {"Al 2p3/2": {"r²SCAN": 77.52, "HSE06": 77.42, "PBEsol": 77.28}, "O 1s": {"r²SCAN": 534.24, "HSE06": 534.16, "PBEsol": 534.34}}, "standard_deviation_of_those_atoms'_levels_in_r²SCAN_eV": {"Al": 0.13, "O": 0.04}, "electronic_permittivity_in_the_slab's_middle_in_r²SCAN": 3.1, "change_of_the_vacuum_level_from_the_clean_face's_in_r²SCAN_eV": 0.53}, "lines": [{"line": "Hf 4f7/2", "atom": "Hf1", "which_is": "Hf in C3H9HfO3, bonded to 3 O, and to 3 O of the surface", "atoms_like_it_with_itself": 1, "bond_lengths_ang": {"O": [1.97, 2.0, 2.02], "surface O": [2.01, 2.28, 2.28]}, "height_over_the_clean_face's_outermost_heavy_atom_ang": 1.4, "binding_energy_eV": {"r²SCAN": 19.92, "HSE06": 19.92, "PBEsol": 19.57}, "shifts": [{"from": "free Hf(OMe)4's Hf bonded to 4 O", "eV": {"r²SCAN": -1.6, "HSE06": -1.62, "PBEsol": -1.64}, "initial-state_part_in_r²SCAN_eV": -0.64, "final-state_part_in_r²SCAN_eV": -0.96}], "in_r²SCAN": {"bader_charge_without_and_with_the_hole_e": [2.64, 2.78], "species'_gain_of_bader_electrons_with_the_hole": 0.34, "correction_for_the_hole's_images_already_included_eV": 2.45}}, {"line": "O 1s", "atom": "O2", "which_is": "O in C3H9HfO3, bonded to C and Hf", "atoms_like_it_with_itself": 3, "bond_lengths_ang": {"C": [1.4], "Hf": [2.02]}, "hydrogen_bonds": ["accepted from O, 1.69 Å from the H"], "height_over_the_clean_face's_outermost_heavy_atom_ang": 2.3, "binding_energy_eV": {"r²SCAN": 535.08, "HSE06": 535.03, "PBEsol": 535.22}, "shifts": [{"from": "the substrate's own line", "eV": {"r²SCAN": 0.84, "HSE06": 0.88, "PBEsol": 0.88}, "initial-state_part_in_r²SCAN_eV": 0.61, "final-state_part_in_r²SCAN_eV": 0.23}, {"from": "free Hf(OMe)4's O bonded to C and Hf", "eV": {"r²SCAN": -1.81, "HSE06": -1.84, "PBEsol": -1.79}, "initial-state_part_in_r²SCAN_eV": -0.96, "final-state_part_in_r²SCAN_eV": -0.85}], "in_r²SCAN": {"bader_charge_without_and_with_the_hole_e": [-1.24, -0.72], "species'_gain_of_bader_electrons_with_the_hole": 0.16, "range_of_the_like_atoms'_initial-state_shifts_from_this_one_eV": [-0.13, 0.09], "correction_for_the_hole's_images_already_included_eV": 2.53}}, {"line": "C 1s", "atom": "C3", "which_is": "C in C3H9HfO3, bonded to 3 H and O", "atoms_like_it_with_itself": 3, "bond_lengths_ang": {"H": [1.1, 1.1, 1.1], "O": [1.4]}, "height_over_the_clean_face's_outermost_heavy_atom_ang": 3.5, "binding_energy_eV": {"r²SCAN": 290.39, "HSE06": 290.39, "PBEsol": 290.33}, "shifts": [{"from": "free Hf(OMe)4's C bonded to 3 H and O", "eV": {"r²SCAN": -1.59, "HSE06": -1.62, "PBEsol": -1.6}, "initial-state_part_in_r²SCAN_eV": -0.78, "final-state_part_in_r²SCAN_eV": -0.81}], "in_r²SCAN": {"bader_charge_without_and_with_the_hole_e": [0.6, -0.53], "species'_gain_of_bader_electrons_with_the_hole": 0.12, "range_of_the_like_atoms'_initial-state_shifts_from_this_one_eV": [-0.06, 0.06], "correction_for_the_hole's_images_already_included_eV": 2.66}}, {"line": "O 1s", "atom": "O4", "which_is": "surface O bonded to H and 2 Al, and to Hf of the species", "atoms_like_it_with_itself": 2, "bond_lengths_ang": {"H": [0.97], "Al": [1.87, 2.07], "species Hf": [2.28]}, "height_over_the_clean_face's_outermost_heavy_atom_ang": 0.1, "binding_energy_eV": {"r²SCAN": 536.29, "HSE06": 536.24, "PBEsol": 536.25}, "shifts": [{"from": "the substrate's own line", "eV": {"r²SCAN": 2.05, "HSE06": 2.09, "PBEsol": 1.91}, "initial-state_part_in_r²SCAN_eV": 1.49, "final-state_part_in_r²SCAN_eV": 0.56}], "in_r²SCAN": {"bader_charge_without_and_with_the_hole_e": [-1.45, -0.9], "range_of_the_like_atoms'_initial-state_shifts_from_this_one_eV": [0.0, 0.07], "correction_for_the_hole's_images_already_included_eV": 2.28}}, {"line": "O 1s", "atom": "O5", "which_is": "surface O bonded to 2 Al, and to Hf of the species", "atoms_like_it_with_itself": 1, "bond_lengths_ang": {"Al": [1.79, 1.88], "species Hf": [2.01]}, "height_over_the_clean_face's_outermost_heavy_atom_ang": 0.0, "binding_energy_eV": {"r²SCAN": 533.61, "HSE06": 533.55, "PBEsol": 533.75}, "shifts": [{"from": "the substrate's own line", "eV": {"r²SCAN": -0.63, "HSE06": -0.6, "PBEsol": -0.6}, "initial-state_part_in_r²SCAN_eV": -0.6, "final-state_part_in_r²SCAN_eV": -0.03}], "in_r²SCAN": {"bader_charge_without_and_with_the_hole_e": [-1.5, -0.87], "correction_for_the_hole's_images_already_included_eV": 2.28}}], "agreement_of_the_functionals": {"shifts_whose_sign_they_agree_on": 6, "shifts_whose_sign_they_disagree_on": 0, "their_mean_span": "0.06 eV, or 4% of the shifts' mean size"}, "clean_face's_top_atoms'_binding_energies_in_r²SCAN_eV": ["O bonded to H and 2 Al, 0.0 Å deep: 535.89", "O bonded to 4 Al, 2.2 Å deep: 534.48"], "structure": {"about": "In Å, with z along the outward normal. The atoms with lines are numbered, and the rest of the species and the slab's nearest atoms follow.", "cell_ang": [[12.576, 0.0, 0.0], [-6.288, 10.891, 0.0], [0.0, 0.0, 21.0]], "atoms": ["Hf1 0.00 0.00 0.00", "O2 -1.74 0.53 0.88", "C3 1.38 -1.99 2.02", "O4 1.81 -0.38 -1.33", "O5 -1.07 -0.85 -1.47", "O 0.59 -1.68 0.91", "H 1.69 -1.09 2.56", "H 0.83 -2.63 2.72", "H 2.28 -2.53 1.71", "C -2.04 1.46 1.89", "H -1.18 1.62 2.55", "H -2.88 1.11 2.49", "H -2.32 2.43 1.45", "C 1.69 2.32 1.67", "O 1.05 1.21 1.16", "H 2.55 2.61 1.05", "H 1.01 3.19 1.73", "H 2.06 2.14 2.69", "H 2.39 -0.84 -0.70", "H -2.52 0.95 -0.57", "H 0.92 -2.61 -0.58", "Al -0.70 -2.37 -2.34", "Al 2.91 0.73 -2.34", "Al -2.46 -0.34 -2.63", "Al 2.00 -1.92 -2.70", "O -0.09 1.84 -1.35", "H 1.37 3.97 -0.63", "H -0.04 2.51 -0.65", "O 2.50 2.26 -1.47", "H -3.46 -1.03 -0.57", "O 3.40 -2.40 -1.45", "O -2.06 -1.93 -3.60", "H 3.25 2.88 -1.43", "O -2.76 1.15 -1.50", "O -3.66 -1.31 -1.46", "O 3.18 -0.73 -3.58", "O 0.85 -2.85 -1.52", "O 0.45 -1.44 -3.61", "O 4.44 0.25 -1.49", "O -1.29 0.83 -3.59", "O 1.51 1.17 -3.55", "O -1.82 -3.52 -1.46"]}, "run_times": ["the ground state of a slab in VASP, in PBEsol and then r²SCAN and then HSE06, with its answer to a field (169 atoms): 2,798 s on 16 vCPUs (AMD EPYC).", "a core hole of a slab in VASP, in PBEsol and then r²SCAN and then HSE06, 5 runs (169 atoms): 1,055 to 2,031 s each on 16 vCPUs (AMD EPYC, Intel Xeon)."]}